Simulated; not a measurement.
{"formula": "Y4GeCBi", "space_group": "Cmcm", "property": "orbital make-up of the electronic states", "method": {"name": "r²SCAN, with Löwdin's projections of the states", "program": "our DFT code", "known_error": "In our tests on 61 crystals, our DFT code and VASP agreed within 0.05 eV on a centre and 1 point on a share nine times in ten, but another choice of orbitals often changes a share by 10 to 60% of itself, and typically moves a centre by 0.1 eV, or by 0.3 for an early metal's d and 0.7 for a metal's p."}, "notes": ["Our DFT code projects the states on free atoms' orbitals, made orthogonal by Löwdin's method, and our own script averages over energy, so counts and shares are approximate.", "A shell's centre is the mean energy of the middle 80% of its filled states, over all its element's atoms, and its marks are the means around their 10% and 90% points. Its count includes its share of the bonds, so a formally empty shell has one too.", "Energies are from the Fermi level, and states are counted down to −17 eV. A shell may have gaps between its marks, so its centre is a mean and needn't be a level. Weight in a distant band can pull a mark far out, and the centre too.", "Densities of states are of both spins, and are converged to about 5%, except beside narrow peaks and in dips. Those at the Fermi level are averaged over about 0.1 eV, so beside a steep edge they take in its tail.", "The rest of the states lies in shells that aren't named, such as most elements' outer s, or in no orbital, as between the atoms. Most metals' empty p shells aren't projected on, so their neighbours' counts and shares take in part of that weight.", "The d shell of Y is wide enough to take in part of the neighbours' states, so its weight in the filled states and at the Fermi level can be too high.", "These states are calculated without spin–orbit coupling, which would split Bi 6p."], "values": {"filled_shells": {"Y 4d": {"electrons_per_atom": 1.9, "centre_eV": null, "lower_mark_eV": null, "upper_mark_eV": -0.7}, "Ge 4s": {"electrons_per_atom": 1.4, "centre_eV": -8.43, "lower_mark_eV": -8.6, "upper_mark_eV": -7.6}, "Ge 4p": {"electrons_per_atom": 3.4, "centre_eV": -2.16, "lower_mark_eV": -3.6, "upper_mark_eV": -1.5}, "C 2p": {"electrons_per_atom": 3.3, "centre_eV": -2.76, "lower_mark_eV": -4.2, "upper_mark_eV": -1.7}, "Bi 6s": {"electrons_per_atom": 1.6, "centre_eV": -11.78, "lower_mark_eV": -12.0, "upper_mark_eV": -11.1}, "Bi 6p": {"electrons_per_atom": 3.8, "centre_eV": -3.33, "lower_mark_eV": -4.3, "upper_mark_eV": -2.2}}, "states_at_the_fermi_level_per_eV_per_atom": 0.55, "mean_states_per_eV_per_atom_in_ranges_from_the_fermi_level": {"−1.5 to 0 eV": 0.19, "−0.3 to 0 eV": 0.38, "0 to 0.3 eV": 0.77, "0 to 1.5 eV": 0.82}, "shares_at_the_fermi_level_percent": {"Y 4d": 89, "Ge 4p": 3, "C 2p": 2, "Bi 6p": 1, "the rest": 5}, "states_at_the_fermi_level_per_eV_per_atom_of_its_element": {"Y 4d": 0.86, "Ge 4s": 0.01, "Ge 4p": 0.1, "C 2p": 0.071, "Bi 6s": 0.01, "Bi 6p": 0.049}}, "structure": {"cell": {"a": 6.737, "b": 15.532, "c": 6.753}, "sites": [["Y", "4c", 0, 0.0827, 0.25], ["Y", "4c", 0, 0.4057, 0.25], ["Y", "8d", 0.25, 0.25, 0], ["Ge", "4c", 0, 0.8861, 0.25], ["C", "4c", 0, 0.2468, 0.25], ["Bi", "4c", 0, 0.6048, 0.25]], "relaxed_in": "r²SCAN", "starting_structure": "a calculated one from the Alexandria database"}, "ground_state": {"method": "r²SCAN", "program": "our DFT code", "energy_above_hull_meV_per_atom": 30, "magnetic_order": "none"}, "notes_on_the_results": {"notes": ["Part of Y 4d lies far down, among the s bands, which pull its lower mark down to −7.9 eV, and can pull its centre too, which comes out at −2.84 eV, so neither is given as a value.", "Within 1.5 eV of the Fermi level the density of states, per eV and atom and averaged over about 0.1 eV, is highest (1.37) at the upper end of that range. Within 1.5 eV of the Fermi level it is lowest (0.047) at −0.65 eV."]}, "run_times": {"this_property": ["Our DFT code, r²SCAN single point with density of states (14 atoms, 6×6×6 k-mesh, 1,210-point k-mesh for the density of states): 93 s on 16 vCPUs (Intel Xeon)."]}}